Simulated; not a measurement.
{"formula": "Ce2SnO2", "space_group": "I4/mmm", "property": "relaxed structure and formation energy", "method": {"name": "r²SCAN", "program": "dft", "known_error": "On oxides and halides in our tests, it missed measured formation enthalpies by 0.07 eV per atom and volumes by 1% on average. Its competing phases and elements may have used any of our builds. Put on one zero, their energies agreed within 0.13 meV per atom in nine of ten, but about one magnetic run in fifty ended in another state."}, "notes": ["A learned potential took the relaxation's first steps, and DFT finished it. No distortion of lower symmetry was looked for, except any that an order of spins or orbitals brings, so the crystal may be unstable against one.", "The values with spin–orbit coupling rest on a further run, with no atom moved and the spins started along c. All the others leave it out.", "The hull is built from a list of measured and predicted phases of these elements, in the same method. Most of those were relaxed by a learned potential and then loosely by DFT, which in a few left the potential's cell as it was.", "The states at the Fermi level are averaged over about 0.1 eV.", "The formation energy is relative to fcc Ce, grey Sn and O₂ molecules.", "Our list of phases has no other structure of this formula, so none was compared.", "r²SCAN leaves the 4f electron of trivalent Ce at the Fermi level, which can make an insulator a metal. A partly filled 4f shell has several states in r²SCAN, and a calculation can end in one that is up to 0.1 eV per atom above the lowest.", "Without a U, r²SCAN can turn an insulating oxide or halide with moments into a metal.", "r²SCAN can give a metal moments that are too large, or that the real one lacks, and can choose the wrong order.", "The moment on Ce is the spin alone, without the orbital moment, which opposes the spin and is usually larger."], "values": {"formation_energy_eV_per_atom": -2.742, "energy_above_hull_meV_per_atom": 0, "cohesive_energy_eV_per_atom": 6.12, "band_gap_eV": 0.0, "states_at_fermi_level_per_eV_per_atom": 0.46, "unenhanced_sommerfeld_coefficient_mJ_per_K2_per_mol_of_atoms": 1.09, "density_g_per_cm3": 6.66, "volume_Å3_per_atom": 21.5, "magnetic_order": "antiferromagnetic", "kind_of_order_is_decided_in_this_method": true, "net_moment_μB_per_formula_unit": 0.0, "formation_energy_with_spin_orbit_eV_per_atom": -2.745, "band_gap_with_spin_orbit_eV": 0.0, "states_at_fermi_level_with_spin_orbit_per_eV_per_atom": 0.47, "dimensions_of_bonding": 3, "is_polar": false, "nearest_neighbours_Å": {"Ce–O": 2.32, "Ce–Sn": 3.57}, "neighbours": {"Ce": "4 O at 2.32 Å, 4 Sn at 3.57 Å and 8 Ce (4 at 3.71 and 4 at 3.96 Å)", "Sn": "8 Ce at 3.57 Å", "O": "4 Ce at 2.32 Å"}, "shortest_distances_of_other_pairs_Å": {"Sn–Sn": 3.96}, "lowest_mixture_of_other_formulas": [{"formula": "Ce2O3", "space_group": "Ia-3", "share_of_atoms": 0.667, "formation_energy_eV_per_atom": -3.656, "structure_is_from": "the Materials Project"}, {"formula": "Ce2Sn3", "space_group": "P-1", "share_of_atoms": 0.333, "formation_energy_eV_per_atom": -0.746, "structure_is_from": "the Materials Project"}], "energy_above_that_mixture_meV_per_atom": -56}, "structure": {"cell": {"a": 3.964, "c": 13.681}, "sites": [["Ce", "4e", 0, 0, 0.3387], ["Sn", "2a", 0, 0, 0], ["O", "4d", 0, 0.5, 0.25]], "relaxed_in": "r²SCAN", "before_relaxation": {"source": "a calculated one, made by putting other elements into a structure from the Materials Project or the Crystallography Open Database and relaxing it with the learned potential PET-OMat", "space_group": "I4/mmm", "cell": {"a": 3.956, "c": 13.376}, "sites": [["Ce", "4e", 0, 0, 0.3409], ["Sn", "2a", 0, 0, 0], ["O", "4d", 0, 0.5, 0.25]]}}, "notes_on_the_results": {"notes": ["Through its 4 O, Ce shares edges with 4 Ce, and corners with 4 Ce (Ce–O–Ce 117°). That count leaves out Sn.", "The relaxed crystal is itself among the listed phases, one built by analogy with a form of Ce₂SbO₂."]}, "run_times": {"relaxation_and_ground_state": ["r²SCAN single point, 7 runs: from 7 s (5 atoms, 400 k-points, light settings) to 21 s (5 atoms, 800 k-points, spin-polarised) on 4 vCPUs, summing to 83 s.", "r²SCAN single point (10 atoms, 288 k-points, spin-polarised, light settings): 15 s on 16 vCPUs (AMD EPYC).", "r²SCAN relaxation (5 atoms, 400 k-points, spin-polarised, 7 steps): 21 s on 4 vCPUs (AMD EPYC).", "r²SCAN single point, 5 runs (spin-polarised): from 32 s (10 atoms, 200 k-points, light settings) to 99 s (5 atoms, 800 k-points) on 4 vCPUs (AMD EPYC), summing to 4.5 min.", "r²SCAN single point (10 atoms, 288 k-points, spin-polarised, light settings): 31 s on 16 vCPUs (AMD EPYC).", "r²SCAN single point with band energies (5 atoms, 800 k-points, bands at 184 k-points, spin-polarised): 35 s on 16 vCPUs (AMD EPYC).", "r²SCAN single point with density of states (5 atoms, 243 k-points, 1,944-point k-mesh for the density of states, spin-polarised): 74 s on 4 vCPUs (Intel Xeon).", "r²SCAN+SOC single point with density of states (5 atoms, 243 k-points, 1,944-point k-mesh for the density of states): 58 s on 16 vCPUs (AMD EPYC).", "Together these used 67 vCPU-minutes."]}}